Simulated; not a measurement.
{"formula": "NbSeCl3", "space_group": "P2/c", "property": "point defect", "of": {"defect": "F on Cl's site", "site": ["Cl", "4g", 0.1563, 0.1793, 0.5446]}, "method": {"name": "r²SCAN+rVV10 supercell at one k-point, searched from several starting structures in PBEsol, corrected for its size, and set against HSE06's band edges", "program": "VASP 6.6.1, with our DFT code for the band edges and the permittivity, and pydefect 0.10.1 for the correction"}, "notes": ["Charges from +2 to −2 were calculated, in a supercell of 80 atoms whose images lie 13.4 Å apart. There, at one mean-value k-point, away from Γ, VASP relaxed 17 defect structures with PBEsol, and then, with r²SCAN+rVV10, the best at each charge that the defect held. A relaxation stops, often at its first step in the second functional, once it is predicted to gain under 4 meV more in the first or 8 meV in the second, and that gain is counted. One that runs out of steps may have up to 50 meV left. The size correction (after Kumagai and Oba) uses a static permittivity of 4.6 to 8.7 by axis. Of three sites it is on the one that is lowest at a charge of 0, by 0.02 and 0.10 eV in PBEsol. Its other charges were started only there, and on another site its levels may differ.", "Cl₂ and F₂ are taken as no richer than at 1000 K and 1 bar, and all else is at 0 K.", "An electron that might trap itself beside it wasn't sought. Only the nearest neighbours are listed, so longer bonds may be left out."], "caution": "The crystal's structure or ground state is in some doubt; see the notes after the results.", "structure": {"cell": {"a": 6.255, "b": 6.715, "c": 11.932, "beta": 98.67}, "sites": [["Nb", "4g", 0.0732, 0.145, 0.1459], ["Se", "4g", 0.1719, 0.429, 0.3016], ["Cl", "4g", 0.1563, 0.1793, 0.5446], ["Cl", "4g", 0.2508, 0.0507, 0.8046], ["Cl", "4g", 0.3612, 0.2905, 0.0673]], "relaxed_in": "r²SCAN+rVV10", "starting_structure": "a measured one from the Crystallography Open Database"}, "values": {"host_band_gap_eV": 1.81, "stable_charges": [0], "transition_levels": [], "formation_energy_with_fermi_level_at_valence_band_top_eV": {"0": 0.4}, "formation_energy_with_fermi_level_in_mid_gap_eV": 0.4, "growth_for_these_energies": {"favours_the_defect": "most", "chemical_potentials_from_elements_at_0_K_eV": {"F": -3.51, "Cl": -1.39}, "in_equilibrium_with": ["solid NbSe₂Cl₂ from the Materials Project", "solid Nb₃SeCl₇ (structure by analogy)", "solid NbF₅ from the Materials Project"]}}, "ground_state": {"method": "r²SCAN+rVV10", "program": "our DFT code", "energy_above_hull_meV_per_atom": 0, "magnetic_order": "none"}, "notes_on_the_results": {"notes": ["Aligned by the mean electrostatic potential, HSE06's valence-band top lies 0.41 eV below r²SCAN+rVV10's, and its conduction-band bottom 0.40 eV above r²SCAN+rVV10's, whose gap is 1.00 eV with the supercell's settings. Unless it is said below, a deep level stays put while those edges move, so its depth changes by that edge's shift.", "The defect is neutral at every Fermi level, with no level in the gap.", "At a charge of 0, it has 2 Nb at 2.13 to 2.20 Å, where Cl had 2 Nb at 2.51 to 2.58 Å, and lies 0.6 Å off the site.", "The remaining notes are on the crystal's structure and ground state.", "At its size, the gap in r²SCAN+rVV10 is typically 20 to 40% too narrow, by our tests, and can be under half the real one."], "on_the_method": {"known_error": "This sort of defect wasn't checked systematically, but donors' levels deeper than 0.1 eV were 0.4 eV from measured ones on average, and anion vacancies' 0.6 eV; formation energies were 0.5 eV off for Schottky and Frenkel pairs, nearly all in halides, and a like calculation of neutral oxygen vacancies was 0.8 eV off."}}, "run_times": {"this_property": ["Our DFT code, r²SCAN single point (20 atoms, 24 k-points): 12 s on 4 vCPUs (AMD EPYC).", "Our DFT code, r²SCAN single point (20 atoms, 90 k-points): 11 s on 16 vCPUs (AMD EPYC).", "Our DFT code, r²SCAN single point with band energies, 2 runs (20 atoms, 24 k-points): 15 s (bands at 33 k-points) and 19 s (bands at 76 k-points) on 16 vCPUs (AMD EPYC).", "Our DFT code, r²SCAN single point with band energies (20 atoms, 24 k-points, bands at 8 k-points): 16 s on 4 vCPUs (AMD EPYC).", "Our DFT code, HSE06 single point with band energies (20 atoms, 36 k-points, bands at 2 k-points): 4.6 min on 32 vCPUs (AMD EPYC).", "Our DFT code, r²SCAN single point with band energies (20 atoms, 50 k-points, bands at 4 k-points): 8 s on 16 vCPUs (AMD EPYC).", "Our DFT code, r²SCAN DFPT Γ-point phonons, permittivity and Born charges with their ground state (20 atoms, 48 k-points, further k-points of its own for the field's response): 2.5 min on 16 vCPUs (AMD EPYC).", "pydefect, finite-size charge corrections, 12 runs: 2 to 3 s each on 4 vCPUs (AMD EPYC), summing to 27 s.", "Its runs, timed or not, include those on the perfect crystal, and any on an element, but not those behind its hull of competing phases."]}}